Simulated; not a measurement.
{"formula": "Tl3Ho3PaS8", "space_group": "R-3m", "property": "refractive index and optical absorption", "method": {"name": "r²SCAN+rVV10 by independent particles, moved to HSE06's gap, without excitons, local fields, phonons or spin–orbit coupling", "program": "our DFT code", "known_error": "We have no test on magnets or with 4f electrons held in the core, and in our tests on 54 other crystals with direct gaps over 1.2 eV, it missed the refractive index measured below the gap by 3% on average."}, "notes": ["Spin–orbit coupling, which is left out, splits a partly filled f shell, and may change the gap and this spectrum markedly.", "The onsets share the error of HSE06's gap. We have no test on such magnets, and in our tests on four magnetic dioxides of actinides HSE06 missed the measured gap by 0.3 eV on average.", "The remaining notes are on the crystal's structure and ground state.", "Few compounds of Pa have been made, so a missing competing phase is likelier than usual.", "Ho is calculated as trivalent, with its 4f electrons held in the core, so their moment and levels are left out. Its PAW file is pslibrary's, regenerated with an added f projector that was set by agreement with VASP.", "A partly filled 5f shell has several states in r²SCAN, and a calculation can end in one that is up to 0.1 eV per atom above the lowest, with another gap and another ranking of the magnetic orders.", "r²SCAN puts the filled 5f levels of protactinium too high and the empty ones too low, so the real gap may be much wider than r²SCAN's.", "With spin–orbit coupling a gap in r²SCAN+rVV10 is usually too narrow, so it needn't be nearer the real one than the gap without.", "The ground state's values with spin–orbit coupling are our DFT code's without it, plus the changes that VASP finds in r²SCAN, since our DFT code can't add it with our PAW files that hold 4f electrons in the core.", "r²SCAN+rVV10 can choose the wrong magnetic order, or give one to a crystal that really has none."], "caution": "Some of these results are doubtful; see the notes after them.", "structure": {"cell": {"a": 7.957, "c": 22.41}, "sites": [["Tl", "9d", 0.5, 0, 0.5], ["Ho", "9e", 0.5, 0, 0], ["Pa", "3a", 0, 0, 0], ["S", "6c", 0, 0, 0.2678], ["S", "18h", 0.167, 0.833, 0.0659]], "relaxed_in": "r²SCAN+rVV10", "starting_structure": "a calculated one from the Alexandria database"}, "values": {"refractive_index_at_long_wavelengths": 2.37, "electronic_permittivity": 5.63, "refractive_index_at_589_nm": 2.56, "refractive_index_at_589_nm_by_polarisation": {"across c": 2.55, "along c": 2.57}, "birefringence_at_long_wavelengths": 0.01, "birefringence_at_589_nm": 0.027, "abbe_number": null, "onset_of_direct_absorption_at_1_per_μm_eV": 2.09, "onset_above_band_gap_eV": 0.21, "onset_of_direct_absorption_at_10_per_μm_eV": 4.53, "direct_absorption_at_589_nm_per_μm": 1.2, "efficiency_of_an_ideal_solar_cell_0.5_μm_thick_by_direct_absorption_percent": 16.7}, "ground_state": {"method": "r²SCAN+rVV10", "program": "our DFT code", "energy_above_hull_meV_per_atom": 32, "magnetic_order_without_4f_moments": "antiferromagnetic", "kind_of_order_is_decided_in_this_method": false}, "notes_on_the_results": {"notes": ["Every transition is moved up by 1.25 eV, which makes the least direct gap 1.91 eV, as in HSE06. The band gap in HSE06 is 1.88 eV, and without phonons nothing is absorbed between the two.", "The transition across r²SCAN+rVV10's least direct gap is forbidden or nearly so: its Kane energy 2|p|²/m is under 0.01 eV. The first transition at that point whose mean Kane energy is 1 eV or more lies 3.00 eV higher.", "Some polarisation reaches 1 per μm at 2.07 eV, and at 2.19 eV all of them do, a spread of 0.12 eV. By axis, it is first reached at 2.17 eV across c and 2.07 eV along c. In between, the strongest absorption falls back to 2.0 per μm, at 2.19 eV.", "Up to 9 eV, the mean ε₂, smoothed by 0.1 eV, has peaks of 0.68 at 2.3 eV and 11 at 6.4 eV.", "Light of 589 nm lies above the direct gap, so the index there is the real part of a complex one, which we haven't tested and which can change fast with the wavelength. The mean index doesn't rise from 656 nm to 486, where it is 2.50 and 2.48, so it has no Abbe number.", "Sunlight (AM1.5G) offers 17.6 mA/cm² above the band gap of 1.88 eV, of which a film 500 nm thick on a mirror, with no reflection at its front, absorbs 11.6. With only the radiative loss of a perfect absorber with that gap, a film's efficiency would be 16.7%. That is as uncertain as the absorption near the edge.", "The shift exceeds the gap that it corrects, so the strength of the absorption near the edge is uncertain. Where that absorption is strong, the index is uncertain too, even at long wavelengths. In a magnet one shift for all transitions is crude, and those within an ion's own shell, which colour many such crystals, are missing. With Tl and Pa, spin–orbit coupling could lower the edge by anything from almost nothing to about 1.2 eV, and no value from this spectrum is corrected for that. If p, d or f levels of Tl and Pa form a band edge, spin–orbit coupling mixes them, which can brighten a weak or forbidden transition, though not one that parity forbids, and can shrink the spread between polarisations. The 4f electrons of Ho are held in the core, so every transition from or to them is missing, and the real crystal can absorb light below these onsets. r²SCAN+rVV10 misplaces the f levels of Pa, so the transitions from or to them are unreliable.", "The order of its spins splits polarisations that the given structure makes alike, so the spread of the onsets is unsure, and the birefringence may owe something to that order.", "Spin–orbit coupling, which is left out, may take much of so narrow a gap or invert it, which would make this spectrum's edge false.", "The remaining notes are on the crystal's structure and ground state.", "The ground state's moments on protactinium are the spins alone, without the orbital moments that spin–orbit coupling brings. The real moments on protactinium, and their order, may be quite different, or they may vanish.", "The magnetic order is undecided, since the lowest states are too close to rank with confidence.", "The magnetic order is in doubt, since the runs that ranked the orders may have filled the orbitals differently.", "The ground state's band edges weren't searched for again with spin–orbit coupling, so its gap with that may be too wide."]}, "run_times": {"this_property": ["Our DFT code, HSE06 single point with band energies, 2 runs (30 atoms, 15 k-points, bands at 5 k-points, spin-polarised): 12 to 14 min each on 32 vCPUs (Intel Xeon).", "Our DFT code, PBEsol+U single point, 2 runs (30 atoms, 4 k-points, spin-polarised): 25 to 72 s each on 4 vCPUs (Intel Xeon).", "Our DFT code, PBEsol+U search for the lowest filling of the orbitals (30 atoms, 4 k-points, spin-polarised, light settings): 65 s on 4 vCPUs (Intel Xeon).", "Our DFT code, r²SCAN+rVV10 single point with independent-particle optics, 2 runs (30 atoms, 64 k-points, spin-polarised): 2.8 min (1 k-point for the optics, 100 empty bands) and 69 min (200 empty bands, k·p interpolation between the k-points) on 16 vCPUs (Intel Xeon).", "Together these used 33 vCPU-hours."]}}